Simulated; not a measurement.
{"formula": "Pr7Ni2Si5", "space_group": "Pnma", "property": "relaxed structure and formation energy", "method": {"name": "r²SCAN", "program": "our DFT code", "known_error": "On compounds of trivalent lanthanides with 4f in the core in our tests, it missed measured volumes by 1.5% and five formation enthalpies by 0.1 eV per atom on average. Its competing phases and elements may have used any of our builds. Put on one zero, their energies agreed within 0.13 meV per atom in nine of ten, but about one magnetic run in fifty ended in another state."}, "notes": ["A learned potential took the relaxation's first steps, and DFT finished it. No distortion of lower symmetry was looked for, except any that an order of spins or orbitals brings, so the crystal may be unstable against one.", "The hull is built from a list of measured and predicted phases of these elements, in the same method. Most of those were relaxed by a learned potential and then loosely by DFT, which in a few left the potential's cell as it was.", "The states at the Fermi level are averaged over about 0.1 eV.", "A label such as Pr1 counts that element's sites, in the structure's order.", "The formation energy is relative to double hcp Pr, ferromagnetic fcc Ni and diamond Si.", "Our list of phases has no other structure of this formula, so none was compared.", "Pr is calculated as trivalent, with its 4f electrons held in the core, so their moment and levels are left out. Its PAW file is pslibrary's, regenerated with an added f projector that was set by agreement with VASP.", "Holding 4f in the core leaves false steps in formation energy from one lanthanide to the next. The energy above the hull mostly cancels these steps. A frozen 4f shell overstates the lanthanides' contraction."], "caution": "Some of these results are doubtful; see the notes after them.", "values": {"formation_energy_eV_per_atom": -0.706, "energy_above_hull_meV_per_atom": 0, "band_gap_eV": 0.0, "states_at_fermi_level_per_eV_per_atom": 0.65, "unenhanced_sommerfeld_coefficient_mJ_per_K2_per_mol_of_atoms": 1.52, "density_g_per_cm3": 6.0, "volume_Å3_per_atom": 24.6, "magnetic_order_without_4f_moments": "ferromagnetic", "kind_of_order_is_decided_in_this_method": false, "net_moment_without_4f_moments_μB_per_formula_unit": 1.24, "dimensions_of_bonding": 3, "is_polar": false, "nearest_neighbours_Å": {"Ni–Si": 2.37, "Pr–Ni": 2.92, "Pr–Si": 3.04}, "neighbours": {"Pr1": "2 Ni at 3.03 Å, 5 Si at 3.04 to 3.57 Å and 8 Pr at 3.67 to 4.04 Å", "Pr2": "1 Ni at 2.97 Å, 5 Si (2 at 3.15, 1 at 3.16 and 2 at 3.19 Å) and 2 Pr at 3.73 Å", "Pr3 and Pr4": "2 Ni at 2.94 to 3.03 Å, 5 Si at 3.10 to 3.28 Å and 4 Pr at 3.56 to 3.79 Å", "Pr5": "2 Ni at 3.06 Å, 6 Si (2 at 3.12, 2 at 3.14 and 2 at 3.16 Å) and 7 Pr at 3.56 to 4.04 Å", "Pr6": "6 Si at 3.09 to 3.25 Å, 2 Ni at 3.14 Å and 6 Pr at 3.67 to 3.80 Å", "Pr7": "1 Ni at 2.92 Å, 5 Si (2 at 3.15, 2 at 3.16 and 1 at 3.41 Å) and 7 Pr at 3.79 to 4.01 Å", "Ni1": "3 Si (1 at 2.39 and 2 at 2.51 Å) and 6 Pr at 2.92 to 3.14 Å", "Ni2": "3 Si (1 at 2.37, 1 at 2.44 and 1 at 2.49 Å) and 6 Pr (2 at 2.94, 2 at 3.03 and 2 at 3.06 Å)", "Si1": "2 Ni at 2.51 Å (119° apart) and 7 Pr at 3.10 to 3.19 Å", "Si2 and Si4": "1 Ni at 2.37 to 2.39 Å, 1 Si at 2.47 Å (Ni–Si–Si 114 to 117°) and 7 Pr at 3.04 to 3.33 Å", "Si3 and Si5": "1 Ni at 2.44 to 2.49 Å and 8 Pr at 3.12 to 3.57 Å"}, "lowest_mixture_of_other_formulas": [{"formula": "Pr3NiSi2", "space_group": "Pnma", "share_of_atoms": 0.536, "formation_energy_eV_per_atom": -0.68, "structure_is_by_analogy": true}, {"formula": "Pr14Ni6Si11", "space_group": "C2/m", "share_of_atoms": 0.277, "formation_energy_eV_per_atom": -0.726, "structure_is_from": "the Materials Project"}, {"formula": "Pr4Si3", "space_group": "I-43d", "share_of_atoms": 0.188, "formation_energy_eV_per_atom": -0.734, "structure_is_by_analogy": true}], "energy_above_that_mixture_meV_per_atom": -3}, "structure": {"cell": {"a": 23.236, "b": 4.312, "c": 13.748}, "sites": [["Pr", "4c", 0.0188, 0.25, 0.1158], ["Pr", "4c", 0.0687, 0.25, 0.5434], ["Pr", "4c", 0.2257, 0.25, 0.3954], ["Pr", "4c", 0.2349, 0.25, 0.6586], ["Pr", "4c", 0.3657, 0.25, 0.5238], ["Pr", "4c", 0.3826, 0.25, 0.2487], ["Pr", "4c", 0.397, 0.25, 0.8045], ["Ni", "4c", 0.0194, 0.25, 0.743], ["Ni", "4c", 0.2275, 0.25, 0.0281], ["Si", "4c", 0.0057, 0.25, 0.34], ["Si", "4c", 0.0731, 0.25, 0.8916], ["Si", "4c", 0.1678, 0.25, 0.1782], ["Si", "4c", 0.1792, 0.25, 0.8766], ["Si", "4c", 0.3327, 0.25, 0.0276]], "relaxed_in": "r²SCAN", "before_relaxation": {"source": "a calculated one from the Materials Project", "space_group": "Pnma", "cell": {"a": 23.276, "b": 4.31, "c": 13.751}, "sites": [["Pr", "4c", 0.0205, 0.25, 0.1165], ["Pr", "4c", 0.0681, 0.25, 0.5432], ["Pr", "4c", 0.2246, 0.25, 0.4002], ["Pr", "4c", 0.2378, 0.25, 0.6655], ["Pr", "4c", 0.3668, 0.25, 0.526], ["Pr", "4c", 0.3817, 0.25, 0.2509], ["Pr", "4c", 0.3965, 0.25, 0.8099], ["Ni", "4c", 0.0197, 0.25, 0.744], ["Ni", "4c", 0.228, 0.25, 0.0328], ["Si", "4c", 0.0044, 0.25, 0.3413], ["Si", "4c", 0.0728, 0.25, 0.8951], ["Si", "4c", 0.1641, 0.25, 0.1814], ["Si", "4c", 0.1797, 0.25, 0.8788], ["Si", "4c", 0.3332, 0.25, 0.0341]]}}, "notes_on_the_results": {"notes": ["Its only moments lie outside the 4f shells of Pr. The real crystal's order would be set by the 4f moments, which are left out.", "The relaxed crystal is itself among the listed phases, one from the Materials Project, and the Materials Project or the COD lists a sample in its space group.", "The magnetic order is undecided, since a rougher run with opposed spins, which are slight within the atomic spheres, ended near or below parallel spins and wasn't followed up. DFT often gives a metal weak moments, outside its 4f shells, that the real one lacks, so this one's may not be real. In the real crystal, ordered 4f spins can induce such weak moments, and set their order."]}, "run_times": {"relaxation_and_ground_state": ["The learned potential PET-OMat, first guess at the structure, which DFT may not use (56 atoms): 11 s on 4 vCPUs (AMD EPYC).", "Our DFT code, r²SCAN single point, 12 runs: from 50 s (56 atoms, 24 k-points, light settings) to 6.2 min (112 atoms, 12 k-points, spin-polarised, light settings) on 16 vCPUs, summing to 29 min.", "Our DFT code, r²SCAN relaxation, 2 runs (56 atoms, 42 k-points): 80 s (6 steps) and 5.5 min (spin-polarised, 7 steps) on 16 vCPUs (Intel Xeon).", "Our DFT code, r²SCAN single point with band energies (56 atoms, 72 k-points, bands at 66 k-points, spin-polarised): 5.8 min on 16 vCPUs (Intel Xeon).", "Together these used 11 vCPU-hours."]}}